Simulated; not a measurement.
{"formula": "Sc4Co5Al", "space_group": "P4/mmm", "property": "magnetic moments under pressure", "method": {"name": "r²SCAN, from cells of slightly less and more volume with the shape and atoms relaxed, at 0 K", "program": "dft", "known_error": "In our tests of r²SCAN on three strongly magnetic metals, the net moment's fall with pressure was within 12% of the measured one in two of them, but three times too small in YFe₂, and in 29 crystals whose d ln m/d ln V was 1 or more, another meta-GGA found no magnetic order in half, and typically differed by a factor of two in the rest."}, "notes": ["The remaining notes are on the crystal's structure and ground state.", "r²SCAN puts the magnetic metals Cr, Fe and Co too low in energy beside many of their compounds, so one that has been made can seem unstable, most of all where that element is among its competing phases.", "r²SCAN can give a metal moments that are too large, or that the real one lacks, and can choose the wrong order."], "structure": {"cell": {"a": 3.112, "c": 15.163}, "sites": [["Sc", "2g", 0, 0, 0.1029], ["Sc", "2g", 0, 0, 0.3085], ["Co", "1c", 0.5, 0.5, 0], ["Co", "2h", 0.5, 0.5, 0.2052], ["Co", "2h", 0.5, 0.5, 0.4141], ["Al", "1b", 0, 0, 0.5]], "relaxed_in": "r²SCAN", "starting_structure": "a calculated one from the Alexandria database"}, "values": {"log_moment_slope_with_log_volume": 2.09, "hydrostatic_bulk_modulus_GPa": 107}, "ground_state": {"method": "r²SCAN", "program": "dft", "energy_above_hull_meV_per_atom": 36, "magnetic_order": "antiferromagnetic"}, "notes_on_the_results": {"notes": ["With 2% less and more volume (steps of 0.02 in ln V), and the shape and atoms relaxed, in the same magnetic order, the pressure changes by +2.24 and −2.06 GPa, which is a bulk modulus of 107 GPa. Each 1% of volume changes a by 0.35% and c by 0.30%.", "The integral of the spin density's size, which is 0.82 μB per atom, changes by −4.25% when squeezed and by +4.13% when stretched, so d ln m/d ln V is 2.09."]}, "run_times": {"this_property": ["r²SCAN relaxation in a fixed cell, 5 runs (20 atoms, 288 k-points, spin-polarised): from 36 s to 48 s (both of those: 3 steps) on 16 vCPUs, summing to 3.5 min."]}}